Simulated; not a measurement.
{"formula": "Sr8ZnSn2", "space_group": "C2/m", "property": "relaxed structure and formation energy", "method": {"name": "r²SCAN", "program": "dft", "known_error": "On alloys and other crystals with few anions or none in our tests, it missed measured formation enthalpies by 0.05 eV per atom and volumes by 1.5% on average. Its competing phases and elements may have used any of our builds. Put on one zero, their energies agreed within 0.13 meV per atom in nine of ten, but about one magnetic run in fifty ended in another state."}, "notes": ["A learned potential took the relaxation's first steps, and DFT finished it. No distortion of lower symmetry was looked for, except any that an order of spins or orbitals brings, so the crystal may be unstable against one.", "The values with spin–orbit coupling rest on a further run, with no atom moved and the spins started along c. All the others leave it out.", "The hull is built from a list of measured and predicted phases of these elements, in the same method. Most of those were relaxed by a learned potential and then loosely by DFT, which in a few left the potential's cell as it was.", "The states at the Fermi level are averaged over about 0.1 eV.", "A label such as Sr1 counts that element's sites, in the structure's order.", "The formation energy is relative to fcc Sr (ferromagnetic in r²SCAN, unlike the real metal; the moments lower that metal by about 8 meV per Sr atom), hcp Zn and grey Sn.", "Our list of phases has no other structure of this formula, so none was compared.", "r²SCAN puts grey tin, the reference for Sn, about 0.1 eV per atom too far below white tin, the metal (against the real difference in Mehl et al., arXiv:2010.07168). So a metal's formation energy can be about 0.1 eV too high for each Sn atom, as our fit to measured intermetallics also finds, with a wide scatter. That changes its energy above the hull only where elemental Sn is a competing phase.", "r²SCAN can give a metal moments that are too large, or that the real one lacks, and can choose the wrong order."], "structure": {"cell": {"a": 20.976, "b": 5.595, "c": 7.801, "beta": 104.55}, "sites": [["Sr", "4i", 0.0926, 0, 0.4414], ["Sr", "4i", 0.1593, 0, 0.9617], ["Sr", "4i", 0.289, 0, 0.6904], ["Sr", "4i", 0.4679, 0, 0.2049], ["Zn", "2a", 0, 0, 0], ["Sn", "4i", 0.3098, 0, 0.2776]], "relaxed_in": "r²SCAN", "before_relaxation": {"source": "a calculated one from the Alexandria database", "space_group": "C2/m", "cell": {"a": 20.815, "b": 5.62, "c": 7.92, "beta": 105.64}, "sites": [["Sr", "4i", 0.0952, 0, 0.4409], ["Sr", "4i", 0.16, 0, 0.9576], ["Sr", "4i", 0.2917, 0, 0.6942], ["Sr", "4i", 0.4684, 0, 0.2115], ["Zn", "2a", 0, 0, 0], ["Sn", "4i", 0.3094, 0, 0.2828]]}}, "values": {"formation_energy_eV_per_atom": -0.389, "energy_above_hull_meV_per_atom": 58, "cohesive_energy_eV_per_atom": 2.42, "band_gap_eV": 0.0, "states_at_fermi_level_per_eV_per_atom": 0.37, "unenhanced_sommerfeld_coefficient_mJ_per_K2_per_mol_of_atoms": 0.86, "density_g_per_cm3": 3.76, "volume_Å3_per_atom": 40.28, "magnetic_order": "ferromagnetic", "kind_of_order_is_decided_in_this_method": true, "net_moment_μB_per_formula_unit": 1.85, "formation_energy_with_spin_orbit_eV_per_atom": -0.39, "band_gap_with_spin_orbit_eV": 0.0, "states_at_fermi_level_with_spin_orbit_per_eV_per_atom": 0.37, "dimensions_of_bonding": 3, "is_polar": false, "nearest_neighbours_Å": {"Sr–Sn": 3.36, "Sr–Zn": 3.37}, "neighbours": {"Sr1": "1 Zn at 3.50 Å, 2 Sn at 3.82 Å and 10 Sr at 3.95 to 4.34 Å", "Sr2": "1 Zn at 3.43 Å, 3 Sn (1 at 3.48 and 2 at 3.51 Å) and 7 Sr at 3.84 to 4.31 Å", "Sr3": "3 Sn (1 at 3.36 and 2 at 3.53 Å) and 8 Sr at 3.84 to 4.11 Å", "Sr4": "2 Zn at 3.37 Å, 1 Sn at 3.50 Å and 8 Sr at 3.77 to 4.46 Å", "Zn": "8 Sr (4 at 3.37, 2 at 3.43 and 2 at 3.50 Å) [cube]", "Sn": "9 Sr at 3.36 to 3.82 Å [1 more Sr at 4.49 Å]"}, "lowest_mixture_of_other_formulas": [{"formula": "Sr2Sn", "space_group": "Pnma", "share_of_atoms": 0.545, "formation_energy_eV_per_atom": -0.753, "structure_is_from": "the Materials Project"}, {"formula": "Sr", "share_of_atoms": 0.273}, {"formula": "SrZn", "space_group": "Pnma", "share_of_atoms": 0.182, "formation_energy_eV_per_atom": -0.201, "structure_is_from": "the Materials Project"}], "energy_above_that_mixture_meV_per_atom": 58}, "run_times": {"relaxation_and_ground_state": ["The learned potential PET-MAD, first guess at the structure, which DFT may not use (11 atoms): 13 s on 4 vCPUs (AMD EPYC).", "r²SCAN single point, 2 runs (11 atoms): 16 s (80 k-points, light settings) and 20 s (24 k-points, spin-polarised) on 4 vCPUs (AMD EPYC).", "r²SCAN single point, 12 runs (spin-polarised, light settings): from 16 s (11 atoms, 80 k-points) to 2.9 min (44 atoms, 30 k-points) on 16 vCPUs (AMD EPYC), summing to 9.1 min.", "r²SCAN relaxation, 4 runs (spin-polarised): from 52 s (11 atoms, 100 k-points, 6 steps) to 2.6 min (22 atoms, 120 k-points, 5 steps) on 16 vCPUs (AMD EPYC), summing to 5.4 min.", "r²SCAN single point with band energies (11 atoms, 240 k-points, bands at 172 k-points, spin-polarised): 61 s on 16 vCPUs (AMD EPYC).", "r²SCAN single point with density of states (11 atoms, 48 k-points, 384-point k-mesh for the density of states, spin-polarised): 28 s on 16 vCPUs (AMD EPYC).", "r²SCAN+SOC single point with density of states (11 atoms, 48 k-points, 384-point k-mesh for the density of states): 2.2 min on 16 vCPUs (AMD EPYC).", "Together these used 4.9 vCPU-hours."]}}